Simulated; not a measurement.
{"formula": "SrCa2", "space_group": "Cmcm", "property": "relaxed structure and formation energy", "method": {"name": "r²SCAN", "program": "dft", "known_error": "On alloys and other crystals with few anions or none in our tests, it missed measured formation enthalpies by 0.05 eV per atom and volumes by 1.5% on average. Its competing phases and elements may have used any of our builds. Put on one zero, their energies agreed within 0.13 meV per atom in nine of ten, but about one magnetic run in fifty ended in another state."}, "notes": ["A learned potential took the relaxation's first steps, and DFT finished it. No distortion of lower symmetry was looked for, except any that an order of spins or orbitals brings, so the crystal may be unstable against one.", "The hull is built from a list of measured and predicted phases of these elements, in the same method. Most of those were relaxed by a learned potential and then loosely by DFT, which in a few left the potential's cell as it was.", "The states at the Fermi level are averaged over about 0.1 eV.", "A label such as Ca1 counts that element's sites, in the structure's order.", "The formation energy is relative to fcc Sr (ferromagnetic in r²SCAN, unlike the real metal; the moments lower that metal by about 8 meV per Sr atom) and fcc Ca."], "caution": "Some of these results are doubtful; see the notes after them.", "structure": {"cell": {"a": 4.064, "b": 21.08, "c": 6.629}, "sites": [["Sr", "4c", 0, 0.1103, 0.25], ["Ca", "4c", 0, 0.4435, 0.25], ["Ca", "4c", 0, 0.779, 0.25]], "relaxed_in": "r²SCAN", "before_relaxation": {"source": "a calculated one from the Alexandria database", "space_group": "Cmcm", "cell": {"a": 3.991, "b": 20.82, "c": 6.681}, "sites": [["Sr", "4c", 0, 0.1108, 0.25], ["Ca", "4c", 0, 0.4432, 0.25], ["Ca", "4c", 0, 0.7791, 0.25]]}}, "values": {"formation_energy_eV_per_atom": -0.008, "energy_above_hull_meV_per_atom": 0, "cohesive_energy_eV_per_atom": 1.99, "band_gap_eV": 0.0, "states_at_fermi_level_per_eV_per_atom": 0.52, "unenhanced_sommerfeld_coefficient_mJ_per_K2_per_mol_of_atoms": 1.22, "density_g_per_cm3": 1.96, "volume_Å3_per_atom": 47.32, "magnetic_order": "none", "kind_of_order_is_decided_in_this_method": false, "dimensions_of_bonding": 3, "is_polar": false, "nearest_neighbours_Å": {"Ca–Ca": 4.02, "Sr–Ca": 4.05}, "neighbours": {"Sr": "10 Ca (6 at 4.05, 2 at 4.06 and 2 at 4.10 Å) and 2 Sr at 4.06 Å [anticuboctahedron]", "Ca1": "6 Ca (2 at 4.02, 2 at 4.06 and 2 at 4.08 Å) and 6 Sr (4 at 4.05 and 2 at 4.06 Å) [anticuboctahedron]", "Ca2": "8 Ca (2 at 4.02, 2 at 4.06 and 4 at 4.08 Å) and 4 Sr (2 at 4.05 and 2 at 4.10 Å) [anticuboctahedron]"}, "lowest_mixture_of_other_formulas": [{"formula": "Sr2Ca", "space_group": "P-3m1", "share_of_atoms": 0.5, "formation_energy_eV_per_atom": -0.01, "structure_is_from": "our own calculations"}, {"formula": "Ca", "share_of_atoms": 0.5}], "energy_above_that_mixture_meV_per_atom": -3}, "notes_on_the_results": {"notes": ["Another structure of this formula, one built by analogy in space group C2/m, lies 30 meV per atom above the crystal.", "No moments are counted, by the atomic spheres and the net moment, but the run that gives its energy is spin-polarised, which the real crystal may not be. Its spin density's absolute value adds up to 0.57 μB per atom. Other results here may be for a state without spin. A rougher run with a net moment of 1 μB held in the primitive cell lay 18.3 meV per atom lower, so a state with moments probably lies lower. In the run that had moments, the largest on an atom was 0.15 μB."]}, "run_times": {"relaxation_and_ground_state": ["The learned potential PET-MAD, first guess at the structure, which DFT may not use (6 atoms): 8 s on 4 vCPUs (AMD EPYC).", "r²SCAN single point, 8 runs: from 15 s (6 atoms, 120 k-points, light settings) to 71 s (12 atoms, 60 k-points, spin-polarised, light settings) on 4 vCPUs (Intel Xeon), summing to 6.3 min.", "r²SCAN single point (12 atoms, 60 k-points, spin-polarised, light settings): 15 s on 16 vCPUs (Intel Xeon).", "r²SCAN relaxation, 4 runs (6 atoms): from 7 s (336 k-points, 5 steps) to 30 s (336 k-points, spin-polarised, 2 steps) on 16 vCPUs, summing to 60 s.", "r²SCAN single point with band energies, 3 runs (6 atoms, bands at 168 k-points): from 5 s (200 k-points) to 37 s (336 k-points, spin-polarised) on 16 vCPUs, summing to 58 s.", "Together these used 61 vCPU-minutes."]}}